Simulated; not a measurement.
{"formula": "Rb3BP2", "space_group": "C2/c", "property": "infrared spectrum", "method": {"name": "r²SCAN+rVV10, from the harmonic vibrations at Γ and the Born charges, with the response to a field in r²SCAN", "program": "dft", "known_error": "In our tests of r²SCAN on 200 measured infrared and Raman lines of 41 crystals, half of the frequencies were within 1.6% and nine in ten within 7%, soft ones worst, but no intensity was compared with a measurement."}, "notes": ["By symmetry, the optical modes are 8Ag + 10Bg, seen in Raman spectra alone; and 7Au + 8Bu, seen in infrared spectra alone.", "Only a few kinds of bond are examined in naming a mode's motion, so it may also stretch others.", "The lines are at their harmonic, transverse frequencies. Stability away from Γ wasn't calculated. Intensities are areas, averaged over directions and for a mole of the formula as it's written. A relative one has the largest as 100, and is null where symmetry forbids the line. Brackets give the direction of the field that is absorbed. Only the main shares of the kinetic energy are given.", "The remaining notes are on the crystal's structure and ground state.", "The gap in r²SCAN+rVV10 is typically 20 to 30% too narrow, by our tests."], "structure": {"cell": {"a": 9.472, "b": 9.154, "c": 9.412, "beta": 110.79}, "sites": [["Rb", "4e", 0, 0.1545, 0.25], ["Rb", "8f", 0.2069, 0.4493, 0.9836], ["B", "4e", 0, 0.7829, 0.25], ["P", "8f", 0.1221, 0.22, 0.6447]], "relaxed_in": "r²SCAN+rVV10", "starting_structure": "a measured one from the Crystallography Open Database"}, "values": {"infrared_active_lines": 15, "strongest_line_cm-1": 1131, "its_intensity_km_per_mol": 1864, "total_intensity_km_per_mol": 2443, "highest_polar_longitudinal_frequency_cm-1": 1172, "lines": [{"frequency_cm-1": 49, "symmetry": "Ag", "relative_intensity": null, "raman_active": true, "kinetic_energy": "Rb 94%"}, {"frequency_cm-1": 51, "symmetry": "Bg", "relative_intensity": null, "raman_active": true, "kinetic_energy": "Rb 95%"}, {"frequency_cm-1": 51, "symmetry": "Au (∥ b)", "relative_intensity": 0, "raman_active": false, "kinetic_energy": "Rb 99%"}, {"frequency_cm-1": 55, "symmetry": "Bu (⊥ b)", "relative_intensity": 0, "raman_active": false, "kinetic_energy": "Rb 96%"}, {"frequency_cm-1": 58, "symmetry": "Ag", "relative_intensity": null, "raman_active": true, "kinetic_energy": "Rb 99%"}, {"frequency_cm-1": 64, "symmetry": "Bg", "relative_intensity": null, "raman_active": true, "kinetic_energy": "Rb 91%"}, {"frequency_cm-1": 67, "symmetry": "Bu (⊥ b)", "relative_intensity": 0, "raman_active": false, "kinetic_energy": "Rb 95%"}, {"frequency_cm-1": 67, "symmetry": "Bg", "relative_intensity": null, "raman_active": true, "kinetic_energy": "Rb 97%"}, {"frequency_cm-1": 72, "symmetry": "Bg", "relative_intensity": null, "raman_active": true, "kinetic_energy": "Rb 94%"}, {"frequency_cm-1": 72, "symmetry": "Ag", "relative_intensity": null, "raman_active": true, "kinetic_energy": "Rb 84%"}, {"frequency_cm-1": 72, "symmetry": "Au (∥ b)", "relative_intensity": 0, "raman_active": false, "kinetic_energy": "Rb 94%"}, {"frequency_cm-1": 85, "symmetry": "Bu (⊥ b)", "relative_intensity": 2, "raman_active": false, "kinetic_energy": "P 54%, Rb 44%"}, {"frequency_cm-1": 87, "symmetry": "Ag", "relative_intensity": null, "raman_active": true, "kinetic_energy": "Rb 89%"}, {"frequency_cm-1": 87, "symmetry": "Bg", "relative_intensity": null, "raman_active": true, "kinetic_energy": "Rb 58%, P 37%"}, {"frequency_cm-1": 92, "symmetry": "Au (∥ b)", "relative_intensity": 0, "raman_active": false, "kinetic_energy": "Rb 93%"}, {"frequency_cm-1": 97, "symmetry": "Bu (⊥ b)", "relative_intensity": 4, "raman_active": false, "kinetic_energy": "Rb 63%, P 32%"}, {"frequency_cm-1": 108, "symmetry": "Ag", "relative_intensity": null, "raman_active": true, "kinetic_energy": "P 91%", "motion": "turns BP₂ groups"}, {"frequency_cm-1": 109, "symmetry": "Bg", "relative_intensity": null, "raman_active": true, "kinetic_energy": "P 64%, Rb 33%"}, {"frequency_cm-1": 118, "symmetry": "Au (∥ b)", "relative_intensity": 1, "raman_active": false, "kinetic_energy": "P 96%", "motion": "turns BP₂ groups"}, {"frequency_cm-1": 127, "symmetry": "Bu (⊥ b)", "relative_intensity": 5, "raman_active": false, "kinetic_energy": "P 74%, Rb 20%"}, {"frequency_cm-1": 130, "symmetry": "Ag", "relative_intensity": null, "raman_active": true, "kinetic_energy": "P 72%, Rb 24%", "motion": "shifts BP₂ groups"}, {"frequency_cm-1": 131, "symmetry": "Bu (⊥ b)", "relative_intensity": 7, "raman_active": false, "kinetic_energy": "P 72%, Rb 25%", "motion": "shifts BP₂ groups"}, {"frequency_cm-1": 133, "symmetry": "Bg", "relative_intensity": null, "raman_active": true, "kinetic_energy": "P 68%, Rb 25%"}, {"frequency_cm-1": 134, "symmetry": "Au (∥ b)", "relative_intensity": 7, "raman_active": false, "kinetic_energy": "P 64%, Rb 32%", "motion": "shifts BP₂ groups"}, {"frequency_cm-1": 141, "symmetry": "Bg", "relative_intensity": null, "raman_active": true, "kinetic_energy": "P 87%", "motion": "shifts BP₂ groups"}, {"frequency_cm-1": 379, "symmetry": "Ag", "relative_intensity": null, "raman_active": true, "kinetic_energy": "B 91%", "motion": "bends BP₂ groups"}, {"frequency_cm-1": 381, "symmetry": "Au (∥ b)", "relative_intensity": 1, "raman_active": false, "kinetic_energy": "B 91%", "motion": "bends BP₂ groups"}, {"frequency_cm-1": 393, "symmetry": "Bg", "relative_intensity": null, "raman_active": true, "kinetic_energy": "B 92%", "motion": "bends BP₂ groups"}, {"frequency_cm-1": 396, "symmetry": "Bu (⊥ b)", "relative_intensity": 1, "raman_active": false, "kinetic_energy": "B 92%", "motion": "bends BP₂ groups"}, {"frequency_cm-1": 501, "symmetry": "Au (∥ b)", "relative_intensity": 0, "raman_active": false, "kinetic_energy": "P 100%", "motion": "stretches B–P symmetrically"}, {"frequency_cm-1": 502, "symmetry": "Ag", "relative_intensity": null, "raman_active": true, "kinetic_energy": "P 100%", "motion": "stretches B–P symmetrically"}, {"frequency_cm-1": 1131, "symmetry": "Bu (⊥ b)", "relative_intensity": 100, "raman_active": false, "kinetic_energy": "B 85%, P 15%", "motion": "stretches B–P antisymmetrically"}, {"frequency_cm-1": 1136, "symmetry": "Bg", "relative_intensity": null, "raman_active": true, "kinetic_energy": "B 85%, P 15%", "motion": "stretches B–P antisymmetrically"}]}, "ground_state": {"method": "r²SCAN+rVV10", "program": "dft", "energy_above_hull_meV_per_atom": 0, "magnetic_order": "none"}, "notes_on_the_results": {"notes": ["The Born charges, as means over directions and each element's atoms, are 1.09 for Rb, 0.69 for B and −1.99 for P. A line's dipole needn't follow from the mean Born charges, since their principal values run from −0.85 to 3.73 for B and from −3.43 to −1.23 for P."]}, "run_times": {"this_property": ["r²SCAN+rVV10 finite-difference Γ-point phonons with their ground state (12 atoms, 45 k-points): 68 s on 16 vCPUs (AMD EPYC).", "r²SCAN DFPT permittivity and Born charges with their ground state (12 atoms, 45 k-points, further k-points of its own for the field's response): 33 s on 16 vCPUs (AMD EPYC).", "Together these used 27 vCPU-minutes."]}}